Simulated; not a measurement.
{"formula": "ZnCr2O4", "space_group": "Fd-3m", "property": "an insulator's onset of absorption, refractive index and limiting solar efficiency", "method": {"name": "an absorption spectrum, starting from the crystal as relaxed in r²SCAN+U (U = 1 eV on Cr)", "program": "Our DFT code; VASP 6.6.1", "settings": {"gap": "G0W0", "wavelength": 589, "thickness": 500}, "run_in": "r²SCAN+U", "by_quantity": ["optical gap: r²SCAN+U with independent particles and G₀W₀'s gap, where absorption reaches 1 per μm", "band gap: G₀W₀ from r²SCAN; by VASP", "birefringence: r²SCAN+U with independent particles and G₀W₀'s gap, at 589 nm; in size", "birefringence: r²SCAN+U with independent particles and G₀W₀'s gap, at long wavelengths; in size", "electronic permittivity: r²SCAN+U with independent particles and G₀W₀'s gap", "refractive index: r²SCAN+U with independent particles and G₀W₀'s gap, at 589 nm", "refractive index: r²SCAN+U with independent particles and G₀W₀'s gap, at long wavelengths"], "in_general": "Direct transitions are summed as independent particles, usually on r²SCAN's bands, and all are moved by one shift, to the chosen method's least direct gap. Excitons, local fields, phonons and spin–orbit coupling are left out. Abbe numbers are typically a quarter too high, and absorption near the edge is often only half the measured. Our DFT code gives the shifted dielectric function and the gap's transitions, from few k-points, since it interpolates by k·p theory. Our own scripts work out the absorption, indices, Kane energy and a film's limiting efficiency under NREL's ASTM G173 spectrum.", "caveats": ["A shift to G₀W₀'s gap, with no excitons to draw the absorption back down, tends to make the index and its dispersion too low, most where the gap is wide."]}, "notes": ["A shift to G₀W₀'s gap, with no excitons to draw the absorption back down, tends to make the index and its dispersion too low, most where the gap is wide. Our tests of the index and the Abbe number were with HSE06's gap."], "caution": "Some of these results are doubtful; see the notes after them.", "values": {"photon_energy_at_which_absorption_reaches_1_per_μm_in_eV": "4.34 (0.40 eV above the gap)", "height_of_the_onset_of_absorption_above_the_band_gap_in_eV": 0.4, "Kane_energy_of_the_transition_across_the_least_direct_gap_in_eV": 0.0, "spread_of_the_onset_of_absorption_between_polarisations_in_eV": null, "absorption_coefficient_at_589_nm_in_per_μm": 0, "limiting_solar_efficiency_of_a_film_500_nm_thick_in_%": 0.0, "refractive_index_at_589_nm": 2.18, "refractive_index_at_589_nm_if_that_lies_below_the_direct_gap": 2.18, "long-wave_refractive_index_by_independent_particles": 2.12, "electronic_permittivity_by_independent_particles": 4.49, "birefringence_at_589_nm": 0.008, "birefringence_at_589_nm_if_that_lies_below_the_direct_gap": 0.008, "long-wave_birefringence_by_independent_particles": 0.006, "Abbe_number": 26.3, "band_gap_by_G₀W₀_to_which_the_spectrum_is_moved_in_eV": "3.94 (by VASP)"}, "structure": {"origin_choice": 2, "cell": {"a": 8.33}, "sites": [["Zn", "8a", 0.125, 0.125, 0.125], ["Cr", "16d", 0.5, 0.5, 0.5], ["O", "32e", 0.2611, 0.2611, 0.2611]], "relaxed_in": "r²SCAN+U (U = 1 eV on Cr)", "starting_structure": "a measured one from the Crystallography Open Database"}, "notes_on_the_results": {"notes": ["Optical spectrum by independent particles, in our DFT code with r²SCAN+U, without excitons, local fields, phonons or spin–orbit coupling. Every transition is moved up by 0.85 eV, which makes the least direct gap the same as in VASP's G₀W₀ from r²SCAN, 3.94 eV. That is also its band gap.", "The transition across r²SCAN+U's least direct gap is forbidden or nearly so: its Kane energy 2|p|²/m is under 0.01 eV. The first one at that point whose mean Kane energy is 1 eV or more lies 2.23 eV higher.", "Averaged over polarisations, absorption reaches 1 per μm (10⁴ cm⁻¹) at 4.34 eV, which is 0.40 eV above the band gap of 3.94 eV, and 10 per μm at 4.58 eV. At 589 nm (2.10 eV) there is none. Direct absorption that is under 1 per μm, but can still matter in a thick piece, begins at the least direct gap of 3.94 eV.", "Some polarisation reaches 1 per μm at 4.32 eV, and at 4.43 eV all of them do, a spread of 0.12 eV.", "Up to 11 eV, the mean ε₂ has peaks of 2.4 at 5.2 eV, 7.9 at 6.9 eV and 6.7 at 8.6 eV.", "With the ions held, the mean permittivity is 4.49 in the static limit, for a long-wave index of 2.12 and a birefringence of 0.006. At 589 nm the mean refractive index is 2.18, with a birefringence of 0.008. The mean index rises by 0.0448 from 656 to 486 nm, for an Abbe number of 26.3.", "So wide a gap takes little sunlight: a film 500 nm thick would have a limiting efficiency of 0.0%.", "In a magnet one shift for all transitions is crude, and those within an ion's own shell, which colour many such crystals, are missing. Its magnetic order, with its orbitals, has less symmetry than the printed crystal, and so adds to any difference between polarisations. Domains, or warmth, would average that part out.", "The order of its spins splits polarisations that the printed crystal makes alike, so its spread of the onsets doesn't count as a result."]}, "run_times": {"this_calculation": ["Our DFT code, r²SCAN+U single point with independent-particle optics, 2 runs (28 atoms, 150 k-points, spin-polarised): 56 s (1 k-point for the optics, 80 empty bands) and 18 min (110 empty bands) on 16 vCPUs (AMD EPYC)."]}}